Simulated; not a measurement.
{"what": "Modifying a surface, as before an etch: added H, on bare RuAl(110)", "coverage": "12 H atoms in the cell, which is 12.0 per nm², or 3/2 for each (1×1) cell of the unreconstructed face", "series": "The coverage changes, through 1, 4, 8, 12, 16 and 24 in the cell.", "method": "Plane-wave PAW DFT in our DFT code, with a smooth cutoff centred on 570 eV, a Γ-centred 3×3 mesh, a dipole correction, and Gaussian smearing of 0.2 eV, extrapolated to zero. Slabs and gases were relaxed in r²SCAN+rVV10. RPBE and rev-vdW-DF2 are single points on the r²SCAN+rVV10 structures and lattice, and of those only rev-vdW-DF2 has dispersion. The cell keeps the untreated lattice, so a modified layer can be strained. Energies have no zero-point, thermal or spin–orbit terms, and none is a barrier. Each slab's energy had a search for lower electronic states, spin-polarised ones included. Each gas is the lowest of a few shapes, in each functional's own lowest spin, which needn't be the measured ground state.", "starting_surface": "Al₃₂Ru₃₂, over 100.2 Å². The slab was cut from the bulk crystal, with 4 atomic layers. The lowest 2 are held at the bulk's places. In r²SCAN+rVV10 this slab is slightly lower with weak magnetic moments, which may be an artefact of the functional.", "search": "Basin hopping with short anneals, on the learned potentials PET-MAD-XS and PET-MAD-S (1.6), which have no spin, tried 16,671 structures, with the added atoms on the surface, in its bonds and beneath it. The lowest structures with other added elements were also tried here, first on a learned potential. The surface's own atoms could move, but none was added or lost. A structure didn't count if a molecule had come off (but for a hydride that hydrogen bonds hold), if two like added atoms had bonded, if one lay among the held atoms, or if it stood over 6 Å above the starting top. DFT calculated 16 of them and relaxed 9, with PET-MAD-S choosing the optimiser's steps. The lowest in this cell needn't be the real surface's form, nor one that it can reach.", "known_errors": "This kind's check against measurements passed for structures, and missed for energies and levels. In r²SCAN+rVV10, 25 bond lengths of adatoms on metals, Si and Ge were off by a mean 1.3% (0.03 Å), and the commonest site was right in all 30 layers, though for I on Ni(100) the lowest structure was a rebuilt one, and not the measured overlayer. It overbound H, O, Cl and I on metals by a mean 12% of the bond to the free atom (0.41 eV in 14 cases, against a mark of 8%), and by 28% in the four with a halogen. On those 14, rev-vdW-DF2 erred by 12% and RPBE by 5%. They take the lowest calculated coverage, which can be below the measured one. In r²SCAN+rVV10, eight changes of a work function, ionisation energy or electron affinity were off by a mean 38% (0.51 eV, against a mark of 25%), and 11 of 12 measured signs were right. The largest error was 87% (2.6 eV), for O on diamond, where the search found a rebuilt layer that the real surface needn't have. Against nine measured enthalpies of reactions among main-group gases, the bare electronic energies were off by a mean 2% (0.16 eV) in r²SCAN+rVV10, 8% in RPBE, 5% in rev-vdW-DF2 and 2% in HSE06. Against four of tungsten's fluorides, which also lack spin–orbit coupling, r²SCAN+rVV10 overbound by a mean 7% (0.9 eV). Removal energies haven't been checked against measurements, and aren't etch rates. They can jump by several eV between coverages, with how well the hole heals. Of about 1,600 whose remaining atoms another calculation also reached, a fifth were over 10% lower with the rest in its lowest known form. RPBE's removal energies can be far below the others'. In one test each on Si, TiN and HfO₂, relaxing the slabs in RPBE at its own volume raised them by 1, 5 and 19% (up to 0.65 eV), which closed under a fifth of that difference. A second search, twice as hard and from another seed, ended over 0.05 eV a cell above or below the first in 3 of 78 plain overlayers, and in 33 of 76 rebuilt layers. Those 33 differed by a median 3% of the mean reaction energy (0.04 eV), and four by over 10%. On the same structures and one k-point, VASP differed from our DFT code by a mean 0.7% in both 173 reaction energies (0.01 eV) and 100 removal energies (0.03 eV).", "doubts": ["Some of these results are doubtful; see the notes after them."], "lowest_structure_in_r²SCAN+rVV10": "The added atoms lie on the surface, and break none of its back bonds.", "reaction_energies_eV (negative is downhill)": [{"reaction": "1/2 H₂(g) → H(surface)", "mean_from_the_starting_surface": {"r²SCAN+rVV10": -0.71, "RPBE": -0.46, "rev-vdW-DF2": -0.59}, "methods_on_its_sign": "they agree", "mean_from_8_to_12_in_the_cell": {"r²SCAN+rVV10": -0.45, "RPBE": -0.21, "rev-vdW-DF2": -0.35}}, {"reaction": "H(g) → H(surface)", "mean_from_the_starting_surface": {"r²SCAN+rVV10": -3.05, "RPBE": -2.74, "rev-vdW-DF2": -3.02}, "methods_on_its_sign": "they agree"}], "taking_off_an_atom": {"about": "The energy to take one atom of the surface into the gas, alone or with ligands from within 5 Å. PET-MAD-S ranked up to 12 unlike atoms that have enough within that reach, mostly with only their own and the nearest others, and DFT relaxed what the easiest of those left behind. That had no further search, so each value is an upper bound on its reaction's energy in this cell. A lone atom was taken from a modified site. Bonds and moves are net changes, since a like atom can drop into the hole. Only these products were tried.", "from_this_surface": [{"leaves_as": "RuH(g)", "its_unpaired_electrons_in_r²SCAN+rVV10": 3, "energy_eV": {"r²SCAN+rVV10": 7.23, "RPBE": 6.24, "rev-vdW-DF2": 7.38}, "methods_on_the_sign": "they agree", "bonds_cut": {"Al–Ru": 6, "Ru–H": 2}, "its_ligands": "It had 1 of its 1 ligand already.", "atoms_tried": 4, "largest_move_of_the_rest_Å": 0.51, "doubts": ["Some of these results are doubtful; see the notes after them."], "notes_on_the_results": {"doubts": ["It's magnetic in r²SCAN+rVV10 (3.2 μB over all atoms) but hardly or not at all in RPBE, so that may be r²SCAN's known excess of magnetism."]}}, {"leaves_as": "AlH₃(g)", "its_unpaired_electrons_in_r²SCAN+rVV10": 0, "energy_eV": {"r²SCAN+rVV10": 6.86, "RPBE": 5.46, "rev-vdW-DF2": 6.14}, "methods_on_the_sign": "they agree", "bonds_cut": {"Al–Ru": 6, "Al–H": 2, "Ru–H": 4}, "its_ligands": "It had 1 of its 3 ligands, but by the net change it left 1 of those behind, and took 3 from other atoms.", "atoms_tried": 6, "largest_move_of_the_rest_Å": 0.3, "doubts": ["Some of these results are doubtful; see the notes after them."], "notes_on_the_results": {"doubts": ["It's magnetic in r²SCAN+rVV10 (6.4 μB over all atoms) but hardly or not at all in RPBE, so that may be r²SCAN's known excess of magnetism."]}}], "from_the_starting_surface": [{"leaves_as": "Ru(g)", "its_unpaired_electrons_in_r²SCAN+rVV10": 4, "energy_eV": {"r²SCAN+rVV10": 7.37, "RPBE": 6.73, "rev-vdW-DF2": 7.73}, "methods_on_the_sign": "they agree", "bonds_cut": {"Al–Ru": 6}, "atoms_tried": 1, "largest_move_of_the_rest_Å": 0.07, "doubts": ["Some of these results are doubtful; see the notes after them."], "notes_on_the_results": {"doubts": ["It's magnetic in r²SCAN+rVV10 (4.3 μB over all atoms) but hardly or not at all in RPBE, so that may be r²SCAN's known excess of magnetism."]}}]}, "the_modified_layer": {"about": "All in r²SCAN+rVV10, as means over each group. For the surface's own atoms, two numbers are the values before and after the modification. Bonds are judged by distance. A back bond joins two of the starting surface's atoms, other than H and terminal groups, and counts as broken once it's 25% longer or another atom has gone into it. ICOHP (more negative for a stronger covalent bond, and not a bond energy) and the bond order ICOBI come from our DFT code's own, still provisional projection, and compare only between bonds of the same elements. Bader's charges are left out where their basins are in doubt. Löwdin's depend on the projection, and show only trends.", "added_atoms": [{"atoms": "7 H, bonded to 1 Al and 2 Ru", "height_over_those_Å": 0.98, "Bader_charge_e": -0.42, "Löwdin_charge_e": -0.08, "H–Ru": {"length_Å": 1.832, "range_Å": [1.78, 1.88], "ICOHP_eV": -1.71, "ICOBI": 0.25}, "H–Al": {"length_Å": 1.949, "range_Å": [1.92, 1.97], "ICOHP_eV": -2.27, "ICOBI": 0.29}}, {"atoms": "4 H, bonded to 1 Ru", "height_over_those_Å": 1.17, "Bader_charge_e": -0.34, "Löwdin_charge_e": -0.06, "H–Ru": {"length_Å": 1.65, "ICOHP_eV": -2.83, "ICOBI": 0.48}}, {"atoms": "1 H, bonded to 2 Ru", "height_over_those_Å": 0.93, "Bader_charge_e": -0.36, "Löwdin_charge_e": -0.06, "H–Ru": {"length_Å": 1.795, "ICOHP_eV": -1.92, "ICOBI": 0.28}}], "lowest_and_highest_added_atom_over_the_starting_top_Å": [1.01, 1.28], "mean_distance_to_the_nearest_like_added_atom_Å": {"H": 2.38}, "the_surface's_atoms": [{"atoms": "7 Al, bonded to 1 H of the added atoms", "rise_Å": -0.05, "Bader_charge_e": [1.72, 2.08], "change_of_Löwdin_charge_e": 0.14, "back_bonds_an_atom": {"before": 6.0, "kept": 6.0}, "kept_back_bonds": {"to": "Ru", "length_Å": [2.574, 2.568], "ICOHP_eV": [-1.89, -1.74], "ICOBI": [0.346, 0.292]}}, {"atoms": "4 Ru, bonded to 2 H of the added atoms", "rise_Å": 0.07, "Bader_charge_e": [-1.83, -1.49], "change_of_Löwdin_charge_e": 0.01, "size_of_the_Hirshfeld_moment_μB": [0.3, 0.01], "back_bonds_an_atom": {"before": 6.0, "kept": 6.0}, "kept_back_bonds": {"to": "Al", "length_Å": [2.577, 2.596], "ICOHP_eV": [-1.94, -1.77], "ICOBI": [0.367, 0.31]}}, {"atoms": "4 Ru, bonded to 3 H of the added atoms", "rise_Å": 0.11, "Bader_charge_e": [-1.83, -1.3], "change_of_Löwdin_charge_e": 0.05, "size_of_the_Hirshfeld_moment_μB": [0.3, 0.01], "back_bonds_an_atom": {"before": 6.0, "kept": 6.0}, "kept_back_bonds": {"to": "Al", "length_Å": [2.577, 2.604], "ICOHP_eV": [-1.94, -1.66], "ICOBI": [0.367, 0.278]}}], "broken_back_bonds_in_the_cell": 0, "the_cell's_net_and_summed_absolute_moments_μB": {"before": [0.01, 6.2], "after": [2.97, 3.2], "note": "3.2 of that last sum lies on the held atoms at the slab's back, and not in the modified layer."}}, "levels_eV": {"work_function_before_and_after": {"r²SCAN+rVV10": [4.83, 4.93], "RPBE": [4.58, 4.72], "rev-vdW-DF2": [4.93, 5.05]}, "its_change": {"r²SCAN+rVV10": 0.1, "RPBE": 0.14, "rev-vdW-DF2": 0.12}}, "other_structures": {"others_that_r²SCAN+rVV10_relaxed_to_within_0.01_to_0.2_eV_a_cell": 6, "some_with_other_sites_or_bonds (which needn't be the next lowest)": [{"r²SCAN+rVV10_energy_above_this_one_eV_a_cell": 0.77, "added_atoms": "5 H bonded to 1 Al and 2 Ru; 3 H bonded to 1 Ru; 3 H bonded to 2 Ru; 1 H bonded to 2 Al and 2 Ru, with at least one of those over 0.6 Å above it. Broken bonds of the surface's own: 0."}]}, "structure": {"about": "Relaxed in r²SCAN+rVV10, in Cartesian Å, and without its 32 deepest atoms.", "cell": [[11.907, 0.0, 0.0], [-5.954, 8.42, 0.0], [0.0, 0.0, 26.0]], "added": ["H 8.92 3.00 9.57", "H -2.95 7.24 9.57", "H 5.93 7.24 9.57", "H 5.96 3.00 9.57", "H -1.56 4.70 9.33", "H 4.54 4.70 9.33", "H 1.49 0.48 9.31", "H 10.38 0.49 9.31", "H 4.50 0.49 9.31", "H 7.44 0.46 9.31", "H 7.44 4.75 9.31", "H 1.49 4.55 9.30"], "others": ["Ru 5.93 8.41 8.41", "Ru -2.95 8.41 8.41", "Ru 8.94 4.15 8.39", "Ru 5.95 4.15 8.39", "Ru 2.99 4.23 8.37", "Ru -0.01 4.23 8.37", "Ru 2.96 8.38 8.35", "Ru 0.02 8.38 8.35", "Al 7.44 2.10 8.25", "Al -1.52 6.33 8.23", "Al 4.50 6.32 8.23", "Al 10.40 2.11 8.23", "Al 4.49 2.11 8.23", "Al -4.47 6.34 8.23", "Al 1.49 6.30 8.23", "Al 1.49 2.13 8.22", "Al 1.49 4.22 6.22", "Al 1.49 0.03 6.22", "Al 10.43 0.01 6.20", "Al 4.46 0.01 6.20", "Al 4.48 4.22 6.20", "Al -1.50 4.22 6.20", "Al 7.44 4.22 6.20", "Al 1.49 8.41 6.20", "Ru 0.00 2.12 6.20", "Ru 2.98 2.12 6.20", "Ru 5.96 6.32 6.19", "Ru -2.98 6.32 6.19", "Ru 8.93 2.09 6.18", "Ru 5.96 2.09 6.18", "Ru 2.98 6.31 6.18", "Ru -0.01 6.31 6.18"]}, "notes_on_the_results": {"doubts": ["It's magnetic in r²SCAN+rVV10 (3.2 μB over all atoms) but hardly or not at all in RPBE, so that may be r²SCAN's known excess of magnetism.", "Of the starting surface: It's magnetic in r²SCAN+rVV10 (6.2 μB over all atoms) but hardly or not at all in RPBE, so that may be r²SCAN's known excess of magnetism."]}, "run_times": ["r²SCAN+rVV10 relaxation of the starting surface in our DFT code, with other functionals' single points (64 atoms): 1,956 s on 16 vCPUs (AMD EPYC).", "r²SCAN+rVV10 relaxations of a gas in our DFT code, with other functionals' single points, 5 runs (1 to 4 atoms): 29 to 1,063 s each on 8 vCPUs (AMD EPYC).", "relaxations with the treatment undone, on the learned potential PET-MAD-S (1.6): 14 s on 32 vCPUs (Intel Xeon).", "r²SCAN+rVV10 relaxations of the surfaces that products leave behind, in our DFT code, with other functionals' single points, 2 runs (63 to 72 atoms): 566 to 2,234 s each on 32 vCPUs (AMD EPYC).", "basin hopping on the learned potentials PET-MAD-XS and PET-MAD-S (1.6), 2 runs (76 atoms): 1,433 to 1,583 s each on 16 vCPUs (Intel Xeon).", "r²SCAN+rVV10 relaxations of a coverage's candidates in our DFT code, with other functionals' single points (76 atoms): 6,493 s on 32 vCPUs (Intel Xeon).", "relaxations with a learned potential, and not DFT (76 atoms): 1 s on one shared H100.", "a look for atoms to remove, on the learned potential PET-MAD-S (1.6): 45 s on 32 vCPUs (AMD EPYC 9755)."]}